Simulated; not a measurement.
{"step": "Co(tmeda)(CH3)Cl* → Co(tmeda)Cl* + CH3*", "abbreviations": {"tmeda": "tetramethylethylenediamine, C6H16N2"}, "face": "CoAl(110)", "about": "Part of a network of reactions for the thermal atomic layer deposition of CoAl on itself. The slab was cut from the crystal at rev-vdW-DF2's lattice (a = 2.839 Å), and is 6.2 Å thick, with its lowest 50% of atoms held and Al and Co outermost. It's the face that NiAl and RhAl have lowest in rev-vdW-DF2, and its surface energy is 5% above that of CoAl's own lowest, (210), at the middle of the film's range of chemical potentials. In rev-vdW-DF2's tests of this slab with Cl, CO and an adatom, a finer k-mesh than the energies' moved an energy of adsorption by up to 0.02 eV (0.8%), a wider cell (where the site was the same) by 0.006 eV (0.3%), and more held layers by 0.04 eV (1.9%), where the percentages are of those energies' mean size. The clean slab has no moment in rev-vdW-DF2, but r²SCAN+rVV10 has a magnetic state that is 41 meV an atom lower, which isn't used.", "method": "Plane-wave PAW DFT in our DFT code. rev-vdW-DF2 made the structures and vibrations, from starts that learned potentials proposed, and r²SCAN+rVV10, optB88-vdW and RPBE are single points on those structures. optB88-vdW is close kin to rev-vdW-DF2, so their agreement shows little, and RPBE has no dispersion, so it binds large fragments too weakly. A star marks what is adsorbed. Each fragment is alone in its cell on a clean face, where a film that grows is crowded and rough. Energies are electronic, with no zero-point energy unless they say so. The slab is Al56Co56, with its lowest 56 atoms held, in a cell of 1.60 nm² by 25 Å, with a dipole correction. Its k-mesh is 2×2 shifted for structures and 2×2 shifted for energies, which are extrapolated from a Gaussian smearing of 0.2 eV. Each energy had a search for lower electronic states. rev-vdW-DF2's also tested for a magnet, and the other methods have spin only where it found one. Wavenumbers are with the slab held still, so by the reduced mass the stretch of a bond to one of its atoms is too low, by up to about half where that atom is much the lighter. Reactants and products are each at their lowest found, and apart, from runs that aren't among those timed here. Atoms count as bonded within 1.22 times the sum of their covalent radii plus 0.1 Å, and hollows of different stacking aren't told apart.", "search": "The learned potential PET-MAD began 18 scans and 40 guesses with the bonds half made, and refined the lowest, which it also tried at 24 other places. Another learned potential climbed from 32 copies of the lowest tops. DFT tried 3 of the lowest paths, and a lower one may exist. Moves between sites and conformers are taken to be faster than the step. One calculator jumped between all these structures, which is the likely cause of any warning on its trajectory's energy.", "known_errors": ["Against 15 barriers of small molecules on Ru, Rh, Ir and NiAl, derived from measurements (three are those of functionals that match molecular beams, one of them RPBE), the mean absolute error was 0.41 eV (46% of the mean size) in rev-vdW-DF2, 0.50 (55%) in r²SCAN+rVV10, 0.35 (39%) in optB88-vdW and 0.16 (18%) in RPBE. On average rev-vdW-DF2 put the 7 from the gas 0.56 eV (77%) too low, the 5 splittings on the surface 0.29 eV (31%) too low and the 3 recombinations 0.28 eV (22%) too high. In rev-vdW-DF2, 29 differences between them of over 0.2 eV (0.87 on average) were 58% off, and 86% had the right sign. So rev-vdW-DF2 missed our pass mark (0.2 eV and 25%, with differences under 50% off and 85% right in sign). RPBE met it. Trends between faces are barely tested. No measured case had a halogen, a precursor or a large ligand, or was on Mo or a silicide.", "In all 26 whole reactions that were checked against tabulated enthalpies (of metal halides, carbonyls and RuO₄), all four methods put the way from the gaseous precursor to the film too far uphill, by a mean 1.6 to 1.9 eV a molecule (47% to 57% of the mean size). Their spread doesn't show this error, and how it's shared among the steps is unknown.", "A random 162 steps were searched again on PET-MAD alone, about three times as hard and from another seed. In rev-vdW-DF2 its top was over 0.1 eV lower (about 14% of a typical barrier) in 24, and that much higher in 11. Only 10 of the lower ones were converged saddles that lead to the products, and those were at most 0.5 eV lower.", "As a test of the program alone, VASP made r²SCAN+rVV10 single points on the same structures for 1099 steps of smaller fragments without spin. Its barriers differed from our DFT code's by a mean 0.004 eV (0.6% of their mean size), and by at most 0.03."], "outcome": "The top is a saddle that was converged on DFT's forces, with a negative curvature along its mode. DFT relaxations from its two sides gave the structures before and after it. Those could stop at 0.05 eV/Å, so either may be a shelf and no true minimum.", "top_above_the_reactants_eV": {"rev-vdW-DF2": 0.05, "r²SCAN+rVV10": 0.08, "optB88-vdW": 0.04, "RPBE": 0.01, "range": "0.07 eV, of values near zero (0.04 eV without RPBE)"}, "reaction_energy_eV": {"optB88-vdW": -0.87, "RPBE": -1.09, "signs": "agree"}, "rates": {"about": "By transition-state theory, at kT/h over the highest in free energy of the top and the two sides, with no tunnelling, diffusion or count of equivalent paths. Where two fragments meet, a constant is per site, and is to be multiplied by both coverages. The adsorbate's atoms vibrate harmonically on a rigid slab, with imaginary modes and those under 50 cm⁻¹ raised to that, which understates the entropy of what is loosely bound.", "°C": [200, 300, 400], "forward": {"rev-vdW-DF2_zero_point_change_to_the_top_eV": -0.02, "rev-vdW-DF2_prefactor_over_the_top_at_300_°C_per_s": "1.0e+13", "log10_rate_constant_per_s": {"rev-vdW-DF2": [12.7, 12.8, 12.8], "r²SCAN+rVV10": [12.4, 12.5, 12.6], "optB88-vdW": [12.8, 12.8, 12.9], "RPBE": [13.0, 13.1, 13.1], "range": [0.6, 0.6, 0.5], "range_without_RPBE": [0.4, 0.3, 0.3]}}, "backward": {"rev-vdW-DF2_zero_point_change_to_the_top_eV": -0.06, "rev-vdW-DF2_prefactor_over_the_top_at_300_°C_per_s": "1.4e+12", "log10_rate_constant_per_s": {"rev-vdW-DF2": [4.0, 5.4, 6.4], "r²SCAN+rVV10": [3.7, 5.1, 6.2], "optB88-vdW": [3.0, 4.6, 5.7], "RPBE": [0.9, 2.9, 4.3], "range": [3.1, 2.5, 2.1], "range_without_RPBE": [1.0, 0.8, 0.7]}}}, "in_rev-vdW-DF2": {"apart": {"Co(tmeda)(CH3)Cl*": "Co to 2 Al and 1 Co; C to 1 Al and 1 Co; H to 1 Co (×2); Cl to 1 Al and 2 Co", "Co(tmeda)Cl*": "Co to 2 Al and 1 Co; Cl to 1 Co", "CH3*": "C to 1 Al and 2 Co"}, "along_the_path": {"before": {"eV_against_the_top_on_the_structures_mesh": -0.03, "parting_Co1–C2_Å": 1.94, "bonded": "Co to 2 Al and 2 Co; C to 1 Al and 1 Co; H to 1 Co (×2); Cl to 1 Al and 2 Co"}, "top": {"eV_against_the_top_on_the_structures_mesh": 0.0, "parting_Co1–C2_Å": 2.05, "bonded": "Co to 2 Al and 2 Co; C to 1 Al and 2 Co; H to 1 Co (×2); Cl to 1 Al and 2 Co"}, "after": {"eV_against_the_top_on_the_structures_mesh": -0.51, "parting_Co1–C2_Å": 3.46, "bonded": "Co to 2 Al and 1 Co; C to 1 Al and 2 Co; H to 1 Co; Cl to 1 Al and 2 Co"}}, "at_the_top": {"bonds_to_the_slab_Å": {"Co1–Al(s)": [2.36, 2.46], "Co1–Co(s)": [2.72, 2.8], "C2–Co(s)": [2.08, 2.29], "C2–Al(s)": [2.33], "H3–Co(s)": [1.76], "H4–Co(s)": [1.65], "Cl30–Co(s)": [2.33, 2.33], "Cl30–Al(s)": [2.76]}, "own_bonds_Å": {"Co1–C2": 2.05, "C2–H3": 1.17, "C2–H4": 1.22, "Co1–N10": 2.29, "C6–N10": 1.48, "N10–C11": 1.48, "N10–C15": 1.48, "C15–C18": 1.52, "Co1–N21": 2.27, "C18–N21": 1.48, "N21–C22": 1.48, "N21–C26": 1.48, "Co1–Cl30": 2.36}, "bader_charge_e": -1.04, "bader_charges_e": {"Co1": 0.05, "C2": -0.6, "C6": 0.29, "N10": -0.94, "C11": 0.3, "C15": 0.31, "C18": 0.31, "N21": -0.94, "C22": 0.3, "C26": 0.29, "Cl30": -0.6}, "work_function_eV": {"clean": 5.01, "with_it": 3.47}, "d_band_centre_of_the_bonded_atoms_when_clean_eV": -0.72, "moment_of_the_cell_μB": 2.2, "largest_move_of_a_slab_atom_Å": 0.17, "wavenumbers_cm-1": "243i 56 68 72 86 101 106 143 150 157 183 193 201 222 228 242 263 278 282 297 307 313 323 380 383 441 443 449 456 483 516 572 725 761 782 915 938 987 990 999 1002 1022 1049 1077 1080 1100 1140 1162 1188 1221 1222 1265 1269 1331 1362 1364 1383 1385 1409 1416 1423 1425 1429 1432 1440 1442 1448 1452 1456 1458 1640 1785 2184 2875 2880 2881 2890 2895 2898 2923 2955 2959 2967 2989 2992 2995 3023 3031 3039 3051", "structure_Å": "Co1 0.00 0.00 1.81; C2 -0.09 -2.04 1.57; H3 0.99 -2.48 1.53; H4 -0.88 -2.96 1.49; H5 -0.19 -2.03 2.67; C6 2.67 0.75 3.34; H7 2.34 1.77 3.12; H8 3.30 0.77 4.25; H9 3.27 0.38 2.50; N10 1.50 -0.14 3.54; C11 2.04 -1.47 3.84; H12 1.24 -2.19 4.07; H13 2.72 -1.42 4.71; H14 2.61 -1.84 2.97; C15 0.69 0.37 4.67; H16 1.22 0.17 5.63; H17 0.61 1.46 4.56; C18 -0.69 -0.26 4.70; H19 -1.21 0.02 5.63; H20 -0.61 -1.36 4.71; N21 -1.49 0.13 3.52; C22 -2.08 1.47 3.73; H23 -2.81 1.43 4.57; H24 -1.31 2.21 3.96; H25 -2.60 1.78 2.82; C26 -2.62 -0.81 3.35; H27 -2.25 -1.83 3.19; H28 -3.22 -0.51 2.48; H29 -3.27 -0.81 4.25; Cl30 0.18 2.35 1.79; Al(s) -1.17 -0.79 -0.08; Al(s) 1.34 0.73 -0.12; Co(s) -1.02 1.66 -0.08; Co(s) 1.20 -1.72 -0.04; Co(s) -1.01 -3.27 -0.12; Co(s) 1.19 3.24 -0.13"}}, "notes": ["Whatever has over nine atoms other than H is in a wider cell than the rest. Each energy is taken against its own cell's clean slab."], "doubts": ["Some of these results are doubtful; see the notes after them."], "notes_on_the_results": {"doubts": ["Co(tmeda)(CH3)Cl* has a moment, but r²SCAN+rVV10 would make the whole slab a magnet. So that method ran without spin, and its energy includes rev-vdW-DF2's change with spin, of -0.05 eV.", "Co(tmeda)Cl* has a moment, but r²SCAN+rVV10 would make the whole slab a magnet. So that method ran without spin, and its energy includes rev-vdW-DF2's change with spin, of -0.22 eV.", "The top has a moment, but r²SCAN+rVV10 would make the whole slab a magnet. So that method ran without spin, and its energy includes rev-vdW-DF2's change with spin, of -0.09 eV.", "The top has a moment in RPBE that differs from rev-vdW-DF2's by over 2 μB, so that energy may include the slab's own magnetism."]}, "run_times": ["a search for a fragment's poses with the learned potential PET-MAD (142 atoms): 1,582 s on 16 vCPUs (Intel Xeon).", "a search for a step's saddles with the learned potential PET-MAD (142 atoms): 2,490 s on 16 vCPUs (Intel Xeon).", "rev-vdW-DF2 search for a saddle and its ends in our DFT code, with the learned potential PET-MAD choosing the steps (142 atoms): 10,360 s on 16 vCPUs (AMD EPYC).", "rev-vdW-DF2 relaxation of a slab in our DFT code (112 atoms): 90 s on 16 vCPUs (AMD EPYC).", "rev-vdW-DF2 single point on a slab in our DFT code, with a search for lower electronic states, 4 runs (112 to 142 atoms): 39 to 1,144 s each on 16 vCPUs (AMD EPYC).", "r²SCAN+rVV10 single point on a slab in our DFT code, with a search for lower electronic states, 2 runs (112 to 142 atoms): 229 to 255 s each on 16 vCPUs (AMD EPYC, Intel Xeon).", "optB88-vdW single point on a slab in our DFT code, with a search for lower electronic states, 2 runs (112 to 142 atoms): 59 to 1,171 s each on 16 vCPUs (AMD EPYC).", "RPBE single point on a slab in our DFT code, with a search for lower electronic states, 2 runs (112 to 142 atoms): 37 to 638 s each on 16 vCPUs (AMD EPYC).", "searches for saddles and their ends with a learned potential, and not DFT (142 atoms): 32 s on one shared H100.", "rev-vdW-DF2 force constants of an adsorbate by finite differences in our DFT code, 5 runs (142 atoms): 1,438 to 5,332 s each on 16 vCPUs (AMD EPYC, Intel Xeon)."]}